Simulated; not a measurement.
{"formula": "MgB2", "space_group": "P6/mmm", "property": "the optical frequencies, with the atoms that move in each", "method": {"name": "lattice dynamics at Γ, starting from the crystal as relaxed in rev-vdW-DF2", "program": "VASP 6.6.1", "run_in": "rev-vdW-DF2", "as_run": ["VASP calculated the vibrations at Γ from displacements in rev-vdW-DF2, for the relaxed crystal."], "in_general": "The harmonic frequencies at the zone centre of the primitive cell are calculated in the ground state's own method and magnetic order, for a metal or an insulator. They leave out the longitudinal shift, anharmonicity and the rest of the zone, so they can't show that a crystal is stable. Against 15 or more crystals' measurements, r²SCAN's and HSE06's highest frequency was typically 2 or 3% off, more if soft. Our DFT code gives the force constants, or VASP the forces on displaced atoms, from which our own scripts take them. The scripts impose the crystal's symmetry and the acoustic sum rule, and find the modes."}, "notes": ["VASP calculated the vibrations at Γ from displacements in rev-vdW-DF2, for the relaxed crystal."], "values": {"lowest_optical_vibration_at_Γ_in_cm⁻¹": 335, "highest_vibration_at_Γ_without_the_longitudinal_shift_in_cm⁻¹": 684}, "structure": {"cell": {"a": 3.072, "c": 3.506}, "sites": [["Mg", "1a", 0, 0, 0], ["B", "2d", "1/3", "2/3", 0.5]], "relaxed_in": "rev-vdW-DF2", "starting_structure": "a measured one from the Crystallography Open Database"}, "notes_on_the_results": {"notes": ["Optical vibrations at Γ in cm⁻¹, each with the element that has the largest share of its kinetic energy: 335 (×2, 53% B), 404 (53% B), 535 (×2, 100% B), 684 (100% B).", "Each element's frequency in cm⁻¹, if one of its atoms moved in every primitive cell, all in step, with the other atoms held, as a root mean square over sites and directions: Mg 247 and B 456. That leaves out the forces between an atom and its own copies, the nearest 3.1 Å away, so an atom that moved alone could be far faster. The root mean square of all the frequencies at Γ, with the three acoustic ones as zero, is 398 cm⁻¹."]}, "run_times": {"this_calculation": ["VASP, rev-vdW-DF2 forces in one displaced cell for Γ phonons, 4 runs (3 atoms, 8,379 k-points): 37 s to 2.0 min each on 16 vCPUs, summing to 4.6 min."]}}